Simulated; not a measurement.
{"film": "Cu", "face": "Cu(111)", "precursor": "Cu(P(CH3)3)Cp", "co_reactants": ["O2", "H2"], "abbreviations": {"CpH": "cyclopentadiene, C5H6", "Cp": "cyclopentadienyl, C5H5"}, "about": "A calculated cycle of thermal atomic layer deposition (ALD), in growth on one face of the film itself, so it says nothing of nucleation on another material. Its values are calculated, and use a measurement only where they say so. The precursor and the process may never have been tried, and volatility wasn't calculated. * marks an adsorbed species, (g) a gas and (s) a solid. Formulas show which atoms are joined, and no multiple bonds.", "caveat": "In rev-vdW-DF2's tests of this slab with Cl, CO and an adatom, a finer k-mesh than the energies' moved an energy of adsorption by up to 0.02 eV (1.4%), a wider cell (where the site was the same) by 0.03 eV (2.2%), and more held layers by 0.04 eV (3.0%), where the percentages are of those energies' mean size.", "series": ["Thermal ALD on Cu(111) with O2 and then H2, in which the metal's precursor changes", "Thermal ALD on Cu(111) from Cu(P(CH3)3)Cp, in which the co-reactant changes", "Thermal ALD from Cu(P(CH3)3)Cp and O2 and then H2, in which the film or its face changes"], "conditions": "Cu(P(CH3)3)Cp at 10 Pa for 2 s, then O2 at 100 Pa for 10 s, then H2 at 100 Pa for 10 s, each followed by 5 s in vacuum.", "method": {"slab": "The slab was cut from the crystal at rev-vdW-DF2's lattice (a = 3.608 Å), and is 6.2 Å thick, with its lowest 50% of atoms held.", "dft": "Plane-wave PAW DFT in our DFT code. Each adsorbed fragment and each step was calculated alone on a slab about 11 to 14 Å wide. Learned potentials proposed poses and paths, and rev-vdW-DF2 gave the structures and the adsorbates' harmonic vibrations. r²SCAN+rVV10, optB88-vdW and RPBE are single points on those. optB88-vdW is close kin to rev-vdW-DF2, so their agreement shows little. RPBE has no dispersion, and can leave a molecule unbound on those structures, which acts as a false barrier to its landing, so its kinetics means little for bulky precursors.", "network": "The steps were listed by rule: the loss of each ligand, the scissions of small fragments, chosen transfers of H and of ligands, and the ways to volatile products. A step outside that list may be faster. A metal complex or silane that any of our cycles doses is taken only in the pose in which it lands, even where a step makes it on the face. Some have a form that is lower by 0.2 to about 2 eV, so such a step can be far too slow. A larger ligand breaks down only by the one or two routes that a rough search with the learned potential PET-MAD found easiest, and takes H in one order. That choice matters: for one Ru precursor, adding other cycles' carbon fragments cut the growth 7 to 600 times, and the precursor's own deposition thousands of times.", "rates": "Harmonic transition-state theory, on the adsorbates' own modes less a saddle's lowest, with those under 50 cm⁻¹ raised to that, and ideal gases with their full entropy. There's no tunnelling, and equivalent paths count once. Diffusion and a molecule's landing in its adsorbed state are assumed to have no barrier. An atom joins or leaves a solid, with no barrier, as a bare adatom. On a flat face a lone one usually lies well above the solid, so the last ligand may leave more easily at a real step or island. A metal atom can also do so with one of the face's O, as at a kink, and in a further run with one halogen. Either can give etching, which may or may not be real. Where DFT's layers of a compound film's own elements, or of Al or Zn, gather into islands, atoms also pass straight between those and the solids, which can speed etching as well as growth, though a step's values are a lone adatom's. Other atoms first have to leave theirs.", "simulation": "Our own mean-field rate equations, with 15 sites a nm² and nothing fitted to measurements, ran from the clean face for up to 100 cycles. Residues can go on building up for thousands, so even a growth that isn't marked as still changing may later fall, or stop. By-products never return, one with a metal, Si or B but no C or H leaves no faster than its vapour pressure in that functional allows (where it isn't also a reactant, and the calculated solids and 100 Pa of O2 can make it up; RPBE's is often many powers of ten above the others', and can give false etching), and the face keeps its structure. In a cycle, residues stay on top and block the face, and a solid that their chemical potentials favour is only noted. The precursor was also run by itself, on the steps that all its cycles on this face share, and once more with its metal's carbides, nitrides, oxides and phosphides free to grow and one atomic layer of the film within reach. Any carbon of its own can also become graphite, with no barrier, in a third such run, and in no other. In those three its own O, and its N except on a nitride, are crowded as its other fragments are. No other solid has a surface of its own, so the model can miss the growth of an oxide that ends a real window. The cycles ended sooner only where they repeated exactly, or were very slow to integrate. Any others are marked as still changing if their deposit varied by over 5% plus 0.005 atoms a nm² in the last 30, unless they swing. A swing's mean can depend on the time steps. Bare foreign adatoms that are under 1e-20 a site name no solid, unless the face also holds islands of them, or bare carbon chains.", "crowding": "A fragment's binding weakens as in DFT's layers of it, or of one with the same two or more atoms other than H, and steeply beyond the densest, which a small cell can make too sharp for a large ligand. Any other, and NH3, is raised by the layer's spreading pressure times its van der Waals footprint, and if it's volatile by at most its binding. Any attraction in DFT's layers is left out, unless single atoms gather into islands. A gas with a calculated vapour pressure counts as volatile above 1e-4 Pa, a sharp switch that can itself start or stop the growth. Only this cycle's own layers lend their curves, so another cycle on this face may crowd the same fragment differently. A molecule that may lie on top of the layer takes almost no room, so one that evaporates slowly can pile up past a layer. A metal complex's saddle is raised as its reactants are, and any other by the mean of its two sides. There are no hydrogen bonds between unlike species, so NH3 and H2O are hindered too much. In 5678 of our rev-vdW-DF2 calculations of a fragment or a saddle in a layer of another, made after this rule was chosen, the mean rise was 0.52 eV, and 0.80 eV by this rule, whose mean error was 0.50 eV (77% of the rises' mean size). 40% of those layers were of O, CO, Cl or F, and 75% on pure metals. A full layer can jam, since a step's products need their whole size in it, which can give a false lack of growth. Growth can be very sensitive to those sizes: making one residue 7% smaller cut one cycle's a hundredfold, and giving fragments that differ only in H their own sizes, in place of one, moved some onsets by over 200 K, in several functionals alike. The model also assumes that H crowds only H, that bare metal atoms crowd only each other, that a co-reactant's own O, N, halogen, Si, B, Al or Zn species crowd only each other (but for O beside a halide or oxide precursor), and that all the rest crowd each other. In DFT's layers those groups do crowd each other. The assumption stands in for a real layer's defects and for reactions on top of it, so the groups' amounts can add up to more than a real face holds. One further run has a single group. Where a layer was calculated in two cells, and its lone fragment binds more strongly in the wider one than in the narrower, that gain is left out, as is any smaller repulsion."}, "checks_against_measurements": ["This model missed our pass mark against published processes (70% of each outcome right, and temperatures within 50 K, better than guessing their median and 75% in order). So did an earlier version, whose cases guided its changes. It ran at its own doses, on flat faces, and is fitted to no case, but wasn't built blind to any. Growth counted, self-limited or not, at any temperature that the paper tried, unless one foreign solid stayed favoured. The figures are rev-vdW-DF2's. Its new cases are too few for a pass. Of 6 processes that grew the metal, it grew it in 3, but all of those are just old cases with one more dose. In 6 that grew an oxide or a nitride, it grew no metal, but nothing else either. For 7 precursors, its temperatures of decomposition were a mean 219 K from the published ones (42% of the absolute temperature; +162 K with its sign), or 120 K (23%; +40 K) if their carbon can become graphite, against 85 K for guessing their median. Many of the published ones are only upper bounds, and one is disputed. On the old cases, which are no test of the changes, it grew the metal in 19 of the 24 that did (RPBE in 4, and rev-vdW-DF2 in 2 if every adsorbate crowds every other), and wrongly in 3 of the 11 that didn't. It was off by 78 K (16%; +58 K) in 18 lowest reported temperatures of growth, against 47 K for guessing, and by 267 K (50%; +255 K) in 8 of decomposition, or 126 K (24%; +37 K) with graphite, against 86 K. Temperatures outside 50 to 650 °C count as those ends, and without graphite 9 of the 15 precursors didn't decompose below 650 °C. Most of the processes that grew the metal burn the ligands of Ru, Rh or Ir, and none confirms the model's growth from a chloride, or of a silicide or an aluminide.", "The model also missed our pass mark on published processes for Co, Cu, Ni, Pt, W and four nitrides, with no silicide or aluminide among them. They were listed beforehand, but the model was then changed after runs on closely related cycles, and a few weren't calculated. In rev-vdW-DF2 it grew the metal in 13 of 15 that did (7 if every adsorbate crowds every other, and 4 in RPBE), though two of those were only a Cu precursor's own decomposition. The count stayed at 13 until more of nitrogen's steps were added, which made it 14, but that came after these results had been seen, so the gain is no test. It grew the metal in just 2 of 12 more that had been set aside as poorer tests. It grew a conducting nitride in 2 of 10 that did, and only from 450 °C. Of 28 that gave an oxide, another nitride or nothing, it wrongly grew the conductor in 11 (4 with that crowding), and nothing in 14. With O₂ or O₃ as the only co-reactant, all 12 processes of Co, Cu, Ni and W really gave oxides, but it gave the metal in 7. It was off by a mean 122 K (23% of the absolute temperature; +89 K with its sign) in 11 lowest reported temperatures of growth, most of all on the nitrides, against 79 K for guessing their median. In 11 temperatures of decomposition, many only bounds and none on Cu or Ni, it was off by 264 K (51%; +264 K), or 135 K (26%; +84 K) with graphite, against 66 K. Those figures count as 650 °C the 2 that didn't grow below that, and the 7 that didn't decompose (1 with graphite).", "Against the tabulated enthalpies of 26 whole reactions of 12 precursors (halides, carbonyls and RuO₄), for each molecule of precursor, the mean absolute error was 1.57 eV (47% of the mean size) in rev-vdW-DF2, 1.59 (47%) in r²SCAN+rVV10, 1.94 (57%) in optB88-vdW and 1.76 (52%) in RPBE. Every one was too far uphill in every method, so the methods' spread doesn't show this error. VASP repeated three of them in all but RPBE, and was a further 0.05 to 0.36 eV uphill (2% to 13% of the error). In rev-vdW-DF2, 93 differences between them of over 0.3 eV (5.1 on average) were 15% off, and 95% had the right sign. So rev-vdW-DF2 missed our pass mark (0.5 eV and 15%). For 3 that burn two precursors' ligands, the mean absolute error was 5.53 eV (8.9% of the mean size) in rev-vdW-DF2, 4.46 (7.1%) in r²SCAN+rVV10, 5.67 (9.1%) in optB88-vdW and 4.88 (7.8%) in RPBE. So rev-vdW-DF2 missed our pass mark (the same).", "Against 15 barriers of small molecules on Ru, Rh, Ir and NiAl, derived from measurements (three are those of functionals that match molecular beams, one of them RPBE), the mean absolute error was 0.41 eV (46% of the mean size) in rev-vdW-DF2, 0.50 (55%) in r²SCAN+rVV10, 0.35 (39%) in optB88-vdW and 0.16 (18%) in RPBE. On average rev-vdW-DF2 put the 7 from the gas 0.56 eV (77%) too low, the 5 splittings on the surface 0.29 eV (31%) too low and the 3 recombinations 0.28 eV (22%) too high. In rev-vdW-DF2, 29 differences between them of over 0.2 eV (0.87 on average) were 58% off, and 86% had the right sign. So rev-vdW-DF2 missed our pass mark (0.2 eV and 25%, with differences under 50% off and 85% right in sign). RPBE met it. Trends between faces are barely tested. No measured case had a halogen, a precursor or a large ligand, or was on Mo or a silicide.", "Against 9 binding energies of H, O and small molecules on Ru, Rh and Ir, derived from measurements, the mean absolute error was 0.33 eV (29% of the mean size) in rev-vdW-DF2, 0.49 (43%) in r²SCAN+rVV10, 0.33 (29%) in optB88-vdW and 0.29 (25%) in RPBE. In rev-vdW-DF2, all of them were too strong. RPBE's error is mostly that of NH₃ and two alkanes, which it binds too weakly or not at all. In rev-vdW-DF2, 7 differences between them of over 0.2 eV (0.61 on average) were 25% off, and 100% had the right sign. So rev-vdW-DF2 missed our pass mark (0.2 eV and 25%, with differences under 50% off and 85% right in sign). Trends between faces are barely tested. No measured case had a halogen, a precursor or a large ligand, or was on Mo or a compound."], "this_network": {"fragments": 92, "steps": {"with a saddle": 163, "with no saddle on their lowest proposed path": 1, "with an estimated top": 4}, "layers": 14}, "how_steps_are_given": "Each functional's list is the reaction energy and the barrier (electronic, in eV), and log10 of the rate constant per second at 200, 300 and 400 °C. All are for the bare face, and count from reactants that lie apart, so crowding changes them. A rate is the constant times each reactant's coverage, and a landing's is for one site at its dose's pressure. The bonds and the prefactor are rev-vdW-DF2's, and the prefactor goes with the electronic barrier at 300 °C. The lists of fastest steps rank only scissions, chosen transfers and desorption, and not additions or most other reverse steps, which may be faster.", "cycle": {"simulation": "rev-vdW-DF2's at 300 °C", "outcome": "self-limited growth", "its last cycle's balance for each Cu atom, to two figures, without traces but with side reactions, which an endless supply of gas can make huge": "Cu(P(CH3)3)Cp(g) + 2.7 H2(g) + 7 O2(g) → Cu(s) + 0.065 CpH(g) + P(CH3)3(g) + 4.3 CO2(g) + 0.29 CO(g) + 5 H2O(g)", "route": "One closed route along that cycle's net flows, for one unit of Cu. Others run beside it, so its net reaction needn't be the balance. On balance this route takes up no H2.", "net": {"reaction": "Cu(P(CH3)3)Cp(g) + 25/4 O2(g) → Cu(s) + P(CH3)3(g) + 5 CO2(g) + 5/2 H2O(g)", "agreement": "The functionals agree on the sign at 300 °C, where they differ by up to 0.53 eV, or 2% of its mean size.", "by_other_methods": {"about": "Enthalpy at 298 K, partly from measurement. The gases and the solid's free atoms are in each method, in Gaussians, with rev-vdW-DF2's vibrations. The atoms condense by their elements' measured enthalpies of sublimation (CRC Handbook, 2000), and a compound forms from its elements in rev-vdW-DF2. It has no spin–orbit coupling, whose lowering of a heavy atom would put deposition further downhill. No rate or simulation uses it. Against the tabulated enthalpies of 12 reductions of gaseous halides and oxides by H₂, the mean absolute error was 0.46 eV (20% of the mean size) in ωB97M-V, 0.55 (23%) in ωB97M(2) and 0.35 (15%) in CCSD(T). So ωB97M-V missed our pass mark (0.5 eV and 15%). On the 26 reactions by which the slabs' methods were checked, the mean absolute error was 0.72 eV (21% of the mean size) in ωB97M-V, 0.85 (25%) in ωB97M(2) and 0.32 (9.4%) in CCSD(T). On the 3 that burn ligands, the mean absolute error was 1.68 eV (2.7% of the mean size) in ωB97M-V, 1.68 (2.7%) in ωB97M(2) and 0.32 (2.1%) in CCSD(T) (on the 1 that gave a value). No scored case had Rh or Ir.", "enthalpy_at_25_°C_eV": {"CCSD(T)": -27.66, "ωB97M-V": -27.64, "ωB97M(2)": -27.31}}}, "doses": [{"dose": "Cu(P(CH3)3)Cp", "sum": "Cu(P(CH3)3)Cp(g) → Cu(s) + P(CH3)3(g) + (Cp)*", "steps": [{"step": "Cu(P(CH3)3)Cp(g) → Cu(P(CH3)3)(Cp)*", "rev-vdW-DF2": [-1.71, 0.0, 3.8, 3.7, 3.7], "r²SCAN+rVV10": [-2.17, 0.0, 3.8, 3.7, 3.7], "optB88-vdW": [-1.86, 0.0, 3.8, 3.7, 3.7], "RPBE": [0.12, 0.12, -2.1, -1.7, -1.4]}, {"step": "Cu(P(CH3)3)(Cp)* → Cu(P(CH3)3)* + (Cp)*", "note": "Its lowest proposed path had no saddle. Any further barrier is the height of a pose on that path over the lowest one.", "rev-vdW-DF2": [-0.26, 0.03, 11.6, 11.7, 11.7], "r²SCAN+rVV10": [-0.29, 0.0, 12.2, 12.2, 12.1], "optB88-vdW": [-0.21, 0.09, 11.0, 11.2, 11.3], "RPBE": [-0.36, 0.08, 11.2, 11.3, 11.4], "log10_prefactor": 12.0}, {"step": "Cu(P(CH3)3)* → Cu* + P(CH3)3*", "rev-vdW-DF2": [0.17, 0.7, 5.1, 6.4, 7.3], "r²SCAN+rVV10": [0.14, 0.63, 5.8, 6.9, 7.7], "optB88-vdW": [0.17, 0.71, 5.0, 6.3, 7.2], "RPBE": [0.54, 1.05, 1.4, 3.3, 4.6], "bonds_at_the_saddle": "Cu–P 2.43 Å", "log10_prefactor": 12.5}, {"step": "P(CH3)3* → P(CH3)3(g)", "rev-vdW-DF2": [1.46, 1.46, 1.7, 4.2, 6.0], "r²SCAN+rVV10": [1.77, 1.77, -1.5, 1.5, 3.7], "optB88-vdW": [1.51, 1.51, 1.2, 3.8, 5.6], "RPBE": [0.48, 0.48, 12.2, 12.8, 13.1], "log10_prefactor": 17.1}, {"step": "Cu* → Cu(s)"}]}, {"dose": "O2", "sum": "(Cp)* + 25/4 O2(g) → 5 CO2(g) + 5/2 H2O(g)", "steps": [{"step": "O2(g) → O2*", "times": "25/4", "rev-vdW-DF2": [-0.99, 0.0, 5.2, 5.1, 5.1], "r²SCAN+rVV10": [-1.16, 0.0, 5.2, 5.1, 5.1], "optB88-vdW": [-1.06, 0.0, 5.2, 5.1, 5.1], "RPBE": [-0.18, 0.0, 3.2, 3.0, 2.9]}, {"step": "O2* → 2 O*", "times": "25/4", "rev-vdW-DF2": [-2.51, 0.09, 12.3, 12.4, 12.5], "r²SCAN+rVV10": [-2.81, 0.12, 12.0, 12.2, 12.4], "optB88-vdW": [-2.51, 0.08, 12.4, 12.6, 12.6], "RPBE": [-2.35, 0.13, 11.9, 12.1, 12.3], "bonds_at_the_saddle": "O–O 1.74 Å", "log10_prefactor": 13.3}, {"step": "(Cp)* + O* → cyclo[CH(O)CHCHCHCH]*", "rev-vdW-DF2": [0.62, 1.04, 1.8, 3.7, 5.1], "r²SCAN+rVV10": [0.79, 1.31, -1.1, 1.4, 3.1], "optB88-vdW": [0.63, 0.99, 2.4, 4.2, 5.5], "RPBE": [0.6, 0.95, 2.7, 4.5, 5.7], "bonds_at_the_saddle": "O–C 1.87 Å", "log10_prefactor": 12.9}, {"step": "cyclo[CH(O)CHCHCHCH]* → CHCHCHCHCHO*", "rev-vdW-DF2": [0.16, 0.77, 5.4, 6.8, 7.8], "r²SCAN+rVV10": [0.06, 0.77, 5.5, 6.8, 7.8], "optB88-vdW": [0.16, 0.78, 5.3, 6.7, 7.7], "RPBE": [0.09, 0.76, 5.5, 6.9, 7.8], "bonds_at_the_saddle": "C–C 2.15 Å", "log10_prefactor": 13.6}, {"step": "CHCHCHCHCHO* + O* → CHCHCCHCHO* + OH*", "rev-vdW-DF2": [-0.13, 0.79, 5.9, 7.2, 8.1], "r²SCAN+rVV10": [-0.18, 0.89, 4.9, 6.3, 7.4], "optB88-vdW": [-0.1, 0.82, 5.5, 6.9, 7.8], "RPBE": [-0.1, 0.8, 5.8, 7.0, 8.0], "bonds_at_the_saddle": "C–H 1.41 Å, H–O 1.28 Å", "log10_prefactor": 14.1}, {"step": "CHCHCCHCHO* + O* → CHCHCCHCO* + OH*", "rev-vdW-DF2": [-0.1, 1.12, 2.9, 4.7, 6.0], "r²SCAN+rVV10": [-0.12, 1.23, 1.7, 3.7, 5.2], "optB88-vdW": [-0.03, 1.19, 2.0, 4.0, 5.4], "RPBE": [-0.06, 1.17, 2.3, 4.2, 5.6], "bonds_at_the_saddle": "C–H 1.39 Å, H–O 1.31 Å", "log10_prefactor": 14.5}, {"step": "CHCHCCHCO* → CHCHCCH* + CO*", "rev-vdW-DF2": [0.09, 0.89, 4.1, 5.7, 6.9], "r²SCAN+rVV10": [0.02, 0.98, 3.2, 5.0, 6.2], "optB88-vdW": [0.14, 0.9, 4.0, 5.7, 6.8], "RPBE": [-0.02, 0.8, 5.1, 6.6, 7.6], "bonds_at_the_saddle": "C–C 1.89 Å", "log10_prefactor": 13.6}, {"step": "CHCHCCH* + O* → CHCHCCHO*", "rev-vdW-DF2": [-0.9, 1.05, 2.0, 3.9, 5.3], "r²SCAN+rVV10": [-0.67, 1.33, -1.0, 1.5, 3.3], "optB88-vdW": [-0.95, 0.97, 2.9, 4.7, 6.0], "RPBE": [-1.1, 1.01, 2.5, 4.4, 5.7], "bonds_at_the_saddle": "C–O 2.11 Å", "log10_prefactor": 13.2}, {"step": "CHCHCCHO* → CHCHCCO* + H*", "rev-vdW-DF2": [0.37, 0.98, 4.7, 6.3, 7.4], "r²SCAN+rVV10": [0.37, 1.04, 4.1, 5.8, 7.0], "optB88-vdW": [0.4, 1.05, 4.0, 5.7, 6.9], "RPBE": [0.22, 0.87, 5.9, 7.3, 8.3], "bonds_at_the_saddle": "C–H 1.59 Å", "log10_prefactor": 14.9}, {"step": "CHCHCCO* → CCO* + C2H2*", "rev-vdW-DF2": [0.21, 1.23, 0.1, 2.3, 3.9], "r²SCAN+rVV10": [0.02, 1.23, 0.2, 2.4, 3.9], "optB88-vdW": [0.26, 1.27, -0.3, 2.0, 3.6], "RPBE": [0.19, 1.27, -0.3, 2.0, 3.6], "bonds_at_the_saddle": "C–C 2.06 Å", "log10_prefactor": 13.2}, {"step": "C2H2* + O* → CHCHO*", "rev-vdW-DF2": [-0.56, 1.09, 1.6, 3.6, 5.1], "r²SCAN+rVV10": [-0.3, 1.34, -1.0, 1.5, 3.2], "optB88-vdW": [-0.61, 1.05, 2.1, 4.1, 5.4], "RPBE": [-0.78, 1.08, 1.7, 3.7, 5.1], "bonds_at_the_saddle": "C–O 1.95 Å", "log10_prefactor": 13.3}, {"step": "CHCHO* → CHCO* + H*", "rev-vdW-DF2": [0.23, 0.98, 4.8, 6.4, 7.6], "r²SCAN+rVV10": [0.22, 1.04, 4.2, 5.9, 7.1], "optB88-vdW": [0.25, 1.05, 4.2, 5.9, 7.1], "RPBE": [0.07, 0.86, 6.1, 7.5, 8.5], "bonds_at_the_saddle": "C–H 1.49 Å", "log10_prefactor": 15.1}, {"step": "CHCO* + O* → CCO* + OH*", "rev-vdW-DF2": [-0.58, 0.51, 8.5, 9.3, 9.8], "r²SCAN+rVV10": [-0.65, 0.54, 8.2, 9.0, 9.6], "optB88-vdW": [-0.55, 0.56, 7.9, 8.7, 9.4], "RPBE": [-0.56, 0.53, 8.3, 9.1, 9.6], "bonds_at_the_saddle": "C–H 1.34 Å, H–O 1.32 Å", "log10_prefactor": 13.7}, {"step": "CCO* + O* → CC(O)O*", "times": "2", "rev-vdW-DF2": [0.86, 1.18, 0.2, 2.4, 3.9], "r²SCAN+rVV10": [1.08, 1.3, -1.1, 1.3, 3.0], "optB88-vdW": [0.9, 1.21, -0.1, 2.1, 3.6], "RPBE": [0.78, 1.28, -0.9, 1.5, 3.1], "bonds_at_the_saddle": "C–O 1.79 Å", "log10_prefactor": 12.8}, {"step": "CC(O)O* → CO2* + C*", "times": "2", "rev-vdW-DF2": [0.43, 0.76, 5.6, 7.0, 8.0], "r²SCAN+rVV10": [0.47, 0.78, 5.4, 6.9, 7.9], "optB88-vdW": [0.41, 0.75, 5.7, 7.1, 8.1], "RPBE": [0.1, 0.69, 6.3, 7.6, 8.5], "bonds_at_the_saddle": "C–C 2.13 Å", "log10_prefactor": 13.7}, {"step": "CO2* → CO2(g)", "times": "5", "rev-vdW-DF2": [0.14, 0.14, 12.6, 12.7, 12.8], "r²SCAN+rVV10": [0.21, 0.21, 11.9, 12.1, 12.2], "optB88-vdW": [0.19, 0.19, 12.1, 12.3, 12.4], "RPBE": [-0.08, 0.0, 13.0, 13.1, 13.1], "log10_prefactor": 14.0}, {"step": "2 OH* → H2O* + O*", "times": "5/2", "rev-vdW-DF2": [0.55, 0.55, 8.4, 9.3, 9.9], "r²SCAN+rVV10": [0.78, 0.78, 5.9, 7.5, 8.5], "optB88-vdW": [0.56, 0.56, 8.3, 9.3, 9.8], "RPBE": [0.26, 0.34, 10.2, 10.7, 11.0], "bonds_at_the_saddle": "O–H 1.38 Å, H–O 1.11 Å", "log10_prefactor": 14.2}, {"step": "H2O* → H2O(g)", "times": "5/2", "rev-vdW-DF2": [0.31, 0.31, 11.7, 12.1, 12.3], "r²SCAN+rVV10": [0.44, 0.44, 10.2, 10.8, 11.3], "optB88-vdW": [0.32, 0.32, 11.5, 11.9, 12.2], "RPBE": [-0.04, 0.0, 13.0, 13.1, 13.1], "log10_prefactor": 14.8}, {"step": "C* + O* → CO*", "times": "2", "rev-vdW-DF2": [-2.74, 0.99, 3.0, 4.8, 6.1], "r²SCAN+rVV10": [-2.49, 1.15, 1.2, 3.3, 4.8], "optB88-vdW": [-2.74, 0.99, 3.0, 4.8, 6.1], "RPBE": [-3.07, 0.97, 3.2, 5.0, 6.2], "bonds_at_the_saddle": "C–O 2.02 Å", "log10_prefactor": 13.5}, {"step": "CO* + O* → CO2*", "times": "3", "rev-vdW-DF2": [-0.66, 0.68, 6.0, 7.2, 8.1], "r²SCAN+rVV10": [-0.32, 0.81, 4.6, 6.1, 7.1], "optB88-vdW": [-0.69, 0.65, 6.3, 7.5, 8.3], "RPBE": [-1.24, 0.62, 6.6, 7.7, 8.6], "bonds_at_the_saddle": "C–O 1.73 Å", "log10_prefactor": 13.2}, {"step": "H* + O* → OH*", "times": "2", "rev-vdW-DF2": [-0.57, 1.07, 2.8, 4.7, 6.1], "r²SCAN+rVV10": [-0.5, 1.22, 1.2, 3.4, 5.0], "optB88-vdW": [-0.58, 1.1, 2.5, 4.5, 5.9], "RPBE": [-0.58, 1.05, 3.1, 4.9, 6.3], "bonds_at_the_saddle": "O–H 1.52 Å", "log10_prefactor": 14.1}]}]}, "competing_reactions": {"fastest_steps_of_each_reactant_and_ligand": {"Cu(P(CH3)3)(Cp)*": [{"step": "Cu(P(CH3)3)(Cp)* → Cu(P(CH3)3)* + (Cp)*", "values": "as above"}, {"step": "Cu(P(CH3)3)(Cp)* + O* → Cu(P(CH3)3)* + cyclo[CH(O)CHCHCHCH]*", "note": "Its top isn't a converged saddle, but is held where a learned potential's was.", "rev-vdW-DF2": [0.36, 0.41, 7.3, 8.1, 8.7], "r²SCAN+rVV10": [0.5, 0.61, 5.2, 6.4, 7.2], "optB88-vdW": [0.43, 0.43, 7.5, 8.3, 8.9], "RPBE": [0.25, 0.26, 8.9, 9.5, 9.8], "log10_prefactor": 11.7}, {"step": "Cu(P(CH3)3)(Cp)* → Cu(Cp)* + P(CH3)3*", "rev-vdW-DF2": [-0.28, 0.41, 7.3, 8.1, 8.7], "r²SCAN+rVV10": [-0.3, 0.43, 7.0, 7.9, 8.4], "optB88-vdW": [-0.25, 0.4, 7.4, 8.2, 8.7], "RPBE": [-0.58, 0.52, 6.2, 7.1, 7.8], "bonds_at_the_saddle": "Cu–P 2.50 Å", "log10_prefactor": 11.7}, {"step": "Cu(P(CH3)3)(Cp)* → Cu(P(CH3)3)Cp(g)", "rev-vdW-DF2": [1.71, 1.71, -0.7, 2.4, 4.6], "r²SCAN+rVV10": [2.17, 2.17, -5.5, -1.6, 1.2], "optB88-vdW": [1.86, 1.86, -2.2, 1.1, 3.5], "RPBE": [-0.12, 0.0, 13.0, 13.1, 13.1], "log10_prefactor": 17.5}], "O2*": [{"step": "O2* → 2 O*", "values": "as above"}, {"step": "O2* → O2(g)", "rev-vdW-DF2": [0.99, 0.99, 6.3, 8.0, 9.2], "r²SCAN+rVV10": [1.16, 1.16, 4.5, 6.6, 8.0], "optB88-vdW": [1.06, 1.06, 5.6, 7.4, 8.7], "RPBE": [0.18, 0.18, 13.0, 13.1, 13.1], "log10_prefactor": 16.8}], "H2*": [{"step": "H2* → H2(g)", "rev-vdW-DF2": [0.04, 0.04, 11.2, 11.1, 11.0], "r²SCAN+rVV10": [0.05, 0.05, 11.1, 11.1, 11.0], "optB88-vdW": [0.05, 0.05, 11.1, 11.0, 11.0], "RPBE": [-0.02, 0.0, 11.9, 11.6, 11.5], "log10_prefactor": 11.4}, {"step": "H2* → 2 H*", "rev-vdW-DF2": [-0.37, 0.55, 4.8, 5.6, 6.2], "r²SCAN+rVV10": [-0.67, 0.33, 7.1, 7.5, 7.7], "optB88-vdW": [-0.27, 0.67, 3.5, 4.6, 5.3], "RPBE": [-0.19, 0.75, 2.7, 3.9, 4.7], "bonds_at_the_saddle": "H–H 1.00 Å", "log10_prefactor": 10.4}], "P(CH3)3*": [{"step": "P(CH3)3* → P(CH3)3(g)", "values": "as above"}, {"step": "P(CH3)3* → P(CH3)2* + CH3*", "rev-vdW-DF2": [0.85, 1.66, -4.4, -1.4, 0.7], "r²SCAN+rVV10": [0.63, 1.66, -4.4, -1.4, 0.8], "optB88-vdW": [0.95, 1.71, -4.9, -1.8, 0.4], "RPBE": [1.01, 1.84, -6.2, -2.9, -0.5], "bonds_at_the_saddle": "C–P 2.58 Å", "log10_prefactor": 13.3}], "(Cp)*": [{"step": "(Cp)* + O* → cyclo[CCHCHCHCH]* + OH*", "rev-vdW-DF2": [0.6, 1.12, 2.3, 4.1, 5.4], "r²SCAN+rVV10": [0.58, 1.18, 1.6, 3.5, 4.9], "optB88-vdW": [0.62, 1.18, 1.6, 3.5, 4.9], "RPBE": [0.62, 1.15, 1.9, 3.8, 5.1], "bonds_at_the_saddle": "C–H 1.48 Å, H–O 1.20 Å", "log10_prefactor": 13.9}, {"step": "(Cp)* → cyclo[CCHCHCHCH]* + H*", "rev-vdW-DF2": [1.16, 1.86, -5.2, -2.1, 0.2], "r²SCAN+rVV10": [1.08, 1.89, -5.5, -2.3, 0.0], "optB88-vdW": [1.2, 1.93, -5.9, -2.6, -0.3], "RPBE": [1.2, 1.89, -5.5, -2.3, 0.0], "bonds_at_the_saddle": "C–H 1.81 Å", "log10_prefactor": 14.3}, {"step": "(Cp)* → CHCHCHCHCH*", "rev-vdW-DF2": [1.5, 1.93, -7.5, -4.0, -1.6], "r²SCAN+rVV10": [1.31, 1.86, -6.7, -3.4, -1.1], "optB88-vdW": [1.56, 2.01, -8.3, -4.7, -2.2], "RPBE": [1.61, 2.07, -9.0, -5.3, -2.7], "bonds_at_the_saddle": "C–C 2.40 Å", "log10_prefactor": 12.9}]}, "the_precursor_alone": {"about": "One dose and purge of the precursor on the clean face at 400 °C, in rev-vdW-DF2's simulation.", "gases_given_off_less_taken_up_per_nm2": {"Cu(P(CH3)3)Cp(g)": -4.4, "P(CH3)3(g)": 4.4, "CpH(g)": 1.5, "C2H2(g)": 0.018}, "left_on_each_nm2": {"(Cp)*": 1.7, "cyclo[CCHCHCHCH]*": 0.53, "Cu(cyclo[CCHCHCHCH])*": 0.43, "CHCCHCHC*": 0.19, "C2*": 0.088}, "one_of_its_routes": "Cu(P(CH3)3)Cp(g) → Cu(s) + P(CH3)3(g) + (Cp)*", "steps": [{"step": "Cu(P(CH3)3)Cp(g) → Cu(P(CH3)3)(Cp)*", "values": "as above"}, {"step": "Cu(P(CH3)3)(Cp)* → Cu(P(CH3)3)* + (Cp)*", "values": "as above"}, {"step": "Cu(P(CH3)3)* → Cu* + P(CH3)3*", "values": "as above"}, {"step": "P(CH3)3* → P(CH3)3(g)", "values": "as above"}, {"step": "Cu* → Cu(s)", "values": "as above"}]}, "by_thermodynamics": {"about": "Each reactant's most favourable overall reaction by itself or with the film, whatever its rate, among the calculated solids and this network's gases, by rev-vdW-DF2's free energy at 300 °C.", "Cu(P(CH3)3)Cp": {"reaction": "2 Cu(s) + Cu(P(CH3)3)Cp(g) → Cu3P(s) + 9/2 C(s) + 7/2 CH4(g)", "agreement": "The functionals agree on the sign at 300 °C, where they differ by up to 0.92 eV, or 18% of its mean size."}, "O2": {"reaction": "4 Cu(s) + O2(g) → 2 Cu2O(s)", "agreement": "The functionals agree on the sign at 300 °C, where they differ by up to 1.23 eV, or 66% of its mean size."}, "H2": "none"}, "decomposition_in_the_gas": {"method": "Single points in Gaussian bases in our DFT code, on PBE0-D3(BJ) structures, for the single steps that a search with the learned potential OrbMol-v2 found likeliest. Saddles have transition-state theory's rates, and bonds that break without one a ceiling, from rejoining at every collision. The rates are for 10 Pa of the vapour in 100 Pa of N2, and are forward ones alone, so less is lost where the products rejoin. Surfaces, chains and routes of several steps aren't counted, and can be far faster. Against 5 measured rates of silanes' and aluminium alkyls' eliminations at high pressure, the rates were off by a mean factor of 18.1 in ωB97M-V, 19.8 in PBE0-D3(BJ) and 86.0 in r²SCAN-D4. As free-energy barriers, in ωB97M-V, 8 differences between them of over 0.2 eV (0.68 on average) were 29% off, and 100% had the right sign. So ωB97M-V missed our pass mark (tenfold, with differences under 50% off and 85% right in sign). No transition metal's rate was checked, nor the slowing at low pressure. These rates aren't in the simulation.", "Cu(P(CH3)3)Cp": {"fastest_at_400_°C": "Cu(P(CH3)3)Cp → CuCp + P(CH3)3", "doubts": ["Some of these results are doubtful; see the notes after them."], "log10 of a ceiling on the calculated channels' forward rate per second at 200, 300 and 400 °C": {"ωB97M-V": [-5.2, -1.2, 1.6], "PBE0-D3(BJ)": [-7.0, -2.7, 0.3], "r²SCAN-D4": [-10.7, -5.7, -2.3], "ωB97M(2)": [-9.4, -4.7, -1.4], "CCSD(T)": [-8.1, -3.6, -0.4]}, "notes_on_the_results": {"doubts": ["ωB97M-V's energy of Cu(P(CH3)3)Cp → CuCp + P(CH3)3 is 26 kJ/mol below CCSD(T)'s 240 (both electronic), so the main value is unsure."]}}, "O2": {"fastest_at_400_°C": "O2 → 2 O", "log10 of a ceiling on the calculated channels' forward rate per second at 200, 300 and 400 °C": {"ωB97M-V": [-48.3, -38.7, -32.0], "PBE0-D3(BJ)": [-49.1, -39.4, -32.5], "r²SCAN-D4": [-51.4, -41.2, -34.1], "ωB97M(2)": [-47.9, -38.4, -31.7], "CCSD(T)": [-45.8, -36.6, -30.2]}}, "H2": {"fastest_at_400_°C": "H2 → 2 H", "log10 of a ceiling on the calculated channels' forward rate per second at 200, 300 and 400 °C": {"ωB97M-V": [-39.8, -31.6, -25.8], "PBE0-D3(BJ)": [-38.0, -30.1, -24.5], "r²SCAN-D4": [-39.4, -31.3, -25.6], "ωB97M(2)": [-39.8, -31.6, -25.8], "CCSD(T)": [-40.2, -31.9, -26.1]}}}}, "simulated_growth": {"about": "Simulated every 25 °C. Growth is the metal's atoms a nm² in the last cycle, and counts from 0.15. It's unlimited, as in chemical vapour deposition, if it's over 30 or if a dose of the precursor by itself still deposits over a quarter as much after 200 to 1,900 s of it, on the shared steps, which lack any traps or routes that this cycle's add. That deposit may then still be changing, by tenfold or more. What one reactant deposits otherwise is named at about that share, and etching is a net loss of the metal. Such rates assume an endless supply of gas. Self-limited growth needn't be saturated, since the cycle may clear the residues that stop a reactant by itself. A window is where growth is self-limited, the metal's share of the deposit is within 9 at.% of the film's, the precursor doesn't go on depositing with its residues, and no foreign solid is named. One is named only if it's favoured at the end of every dose (in unlimited growth, of the precursor's), among the elements and the incomplete set of compounds, nearly all binary, that were calculated. The face also has to hold over one atom a nm² of each of its foreign elements, even if only in whole ligands, so a solid may be favoured within a window too. Of several, the one that gains most for each of its atoms is named, though another may be more stable. All four functionals put every checked deposition from a halide, a carbonyl or RuO4 too far uphill, by about half of its enthalpy's mean size, so a lack of growth, or etching, may be false even where they agree.", "doubt": "As the precursor lands, a ligand already lets go of much of its hold on the metal, so its binding includes that, and its first barriers aren't those of the whole molecule. Whether a search finds such a form is partly chance, and can make similar precursors' binding differ by over 2 eV. The precursor's carbon has no sink in the model's main runs, so any that stays shuts the face, and limits the growth by assumption. A lack of deposition by the precursor alone, or a window's upper end, is therefore no sign that it's stable. In the other limit, if its carbon can also become graphite with no barrier, which may be too easy, the precursor alone first goes on depositing at 400 °C in rev-vdW-DF2. Only bare C atoms and chains become graphite, so any other fragments can jam the face, and delay that by over 100 K. Near or below the simulated amounts of O*, DFT's layers rebuild the face or react, so their saturation is unsure, and a real face may go on reacting.", "rev-vdW-DF2": {"outcomes": {"50 to 125 °C": "no growth of Cu, with solid C favoured", "150 °C": "self-limited growth, with solid C favoured", "175 to 650 °C": "self-limited growth"}, "°C": [100, 150, 200, 250, 300, 350, 400], "Cu in a cycle": [0.025, 2.0, 3.2, 3.2, 3.2, 3.5, 4.4], "Cu from the precursor alone, with no sink for its carbon": [0, 0, 0, 0, 0.016, 0.029, 0.028], "Cu from the precursor alone, if its residues can form solids, and its carbon graphite, with no barrier": [0, 0, 0, 0, 0.016, 0.028, 0.22], "earlier_cycles_that_did_grow_where_the_last_doesn't,_if_ten_or_more": {"125 °C": 14}, "C left in broken ligands by its first dose": [0, 0, 0, 0.043, 0.81, 3.0, 6.0], "at_125_°C_where_the_cycles_give_no_growth": {"left_on_each_nm2": {"O*": 4.3, "cyclo[C(O)CCHCHCH]*": 3.1, "CHCHCCO*": 0.076}, "most_limiting_step": "H2* → 2 H*, in the dose and purge of H2. Its barrier on the bare face is 0.55 eV. Made ten times faster both ways, it raises the growth a few cycles later from 0.068 to 0.25, the most of 43 tried that pile up no residue. Over the last 20 of 200 more cycles the mean growth is 0.35 with that haste, and 0.068 without."}}, "r²SCAN+rVV10": {"outcomes": {"50 °C": "self-limited growth, with solid C favoured", "75 to 100 °C": "no growth of Cu, with solid C favoured", "125 °C": "self-limited growth, with solid C favoured", "150 to 650 °C": "self-limited growth"}, "°C": [100, 150, 200, 250, 300, 350, 400], "Cu in a cycle": [0.013, 1.6, 3.2, 3.3, 3.3, 3.7, 4.8], "Cu from the precursor alone, with no sink for its carbon": [0, 0, 0, 0, 0.015, 0.024, 0.027], "Cu from the precursor alone, if its residues can form solids, and its carbon graphite, with no barrier": [0, 0, 0, 0, 0.016, 0.02, 0.65], "still_changing_in_the_last_cycle": "50 °C", "C left in broken ligands by its first dose": [0, 0, 0, 0.035, 0.71, 2.8, 5.6]}, "optB88-vdW": {"outcomes": {"50 to 100 °C": "no growth of Cu, with solid C favoured", "125 to 175 °C": "self-limited growth, with solid C favoured", "200 to 650 °C": "self-limited growth"}, "°C": [100, 150, 200, 250, 300, 350, 400], "Cu in a cycle": [0.024, 0.41, 4.0, 3.3, 3.4, 3.6, 4.3], "Cu from the precursor alone, with no sink for its carbon": [0, 0, 0, 0, 0.0084, 0.028, 0.026], "Cu from the precursor alone, if its residues can form solids, and its carbon graphite, with no barrier": [0, 0, 0, 0, 0.0084, 0.024, 0.15], "still_changing_in_the_last_cycle": "50 °C", "C left in broken ligands by its first dose": [0, 0, 0, 0.014, 0.3, 2.2, 5.8], "at_100_°C_where_the_cycles_give_no_growth": {"left_on_each_nm2": {"O*": 8.8, "CHCHCCO*": 3.5, "cyclo[C(O)CCHCHCH]*": 0.38}, "most_limiting_step": "CHCHCCO* → CCO* + C2H2*, in the dose and purge of H2. Its barrier on the bare face is 1.27 eV. Made ten times faster both ways, it raises the growth a few cycles later from 0.024 to 0.22, the most of 39 tried that pile up no residue. Over the last 20 of 200 more cycles the mean growth is 0.17 with that haste, and 0.024 without."}}, "RPBE": {"outcomes": {"50 to 200 °C": "no growth of Cu, with solid Cu2O favoured", "225 to 650 °C": "no growth of Cu"}, "°C": [100, 150, 200, 250, 300, 350, 400], "Cu in a cycle": [0, 0, 0, 0.0054, 0.0093, 0.014, 0.0098], "Cu from the precursor alone, with no sink for its carbon": [0, 0, 0, 0, 0, 0, 0], "Cu from the precursor alone, if its residues can form solids, and its carbon graphite, with no barrier": [0, 0, 0, 0, 0, 0, 0], "C left in broken ligands by its first dose": [0, 0, 0, 0, 0, 0, 0], "at_400_°C_where_the_cycles_give_no_growth": {"left_on_each_nm2": {}, "most_limiting_step": "Cu(P(CH3)3)* → Cu* + P(CH3)3*, in the dose and purge of Cu(P(CH3)3)Cp. Its barrier on the bare face is 1.05 eV. Made ten times faster both ways, it raises the growth a few cycles later from 0.0098 to 0.017, the most of 32 tried that pile up no residue. Over the last 20 of 200 more cycles the mean growth is 0.017 with that haste, and 0.0098 without. It makes a bare adatom, which real growth may not need."}}, "rev-vdW-DF2, if every adsorbate crowds every other": {"50 to 100 °C": "no growth of Cu, with solid C favoured", "125 °C": "no growth of Cu, with solid CuO favoured", "150 °C": "self-limited growth, with solid C favoured", "175 to 350 °C": "no growth of Cu, with solid CuO favoured", "375 to 650 °C": "self-limited growth"}}, "one_simulated_cycle": {"about": "Cycle 21 of rev-vdW-DF2's simulation at 300 °C, on each nm². Only the largest amounts are given.", "doses": [{"dose": "Cu(P(CH3)3)Cp", "gases_given_off_less_taken_up": {"Cu(P(CH3)3)Cp(g)": -3.2, "P(CH3)3(g)": 3.2, "CpH(g)": 0.16}, "left_after_its_purge": {"(Cp)*": 2.9, "Cu(cyclo[CCHCHCHCH])*": 0.12}}, {"dose": "O2", "gases_given_off_less_taken_up": {"O2(g)": -22, "CO2(g)": 14, "H2O(g)": 7.2, "CO(g)": 0.92, "C2H2(g)": 0.11, "H2(g)": 0.045, "CpH(g)": 0.044}, "left_after_its_purge": {"O*": 8.9}}, {"dose": "H2", "gases_given_off_less_taken_up": {"H2O(g)": 8.9, "H2(g)": -8.9}, "left_after_its_purge": {}}]}, "simulated_window_up_to_400_°C": {"rev-vdW-DF2": "175 to 400 °C", "r²SCAN+rVV10": "150 to 400 °C", "optB88-vdW": "200 to 400 °C", "RPBE": "none", "agreement": "The functionals disagree on whether there is one.", "rev-vdW-DF2, if every adsorbate crowds every other": "375 to 400 °C", "what the precursor's own deposition leaves of each window if its carbon can also become graphite with no barrier": {"rev-vdW-DF2": "175 to 400 °C", "r²SCAN+rVV10": "150 to 400 °C", "optB88-vdW": "200 to 400 °C"}, "caveat": "Within rev-vdW-DF2's window, a long dose of the precursor by itself favours solid C. It might go on decomposing on that solid, which the model can't show, so a real window may end far lower.", "solids_within_a_cycle": "At 300 °C rev-vdW-DF2 favours solid C after Cu(P(CH3)3)Cp, by 1.37 eV an atom; and CuO after O2, by 0.33 eV an atom. The model keeps such atoms on top, for another dose to remove, so a real film may be less pure, or that solid.", "self-limited growth, without the window's other conditions": {"rev-vdW-DF2": "150 to 400 °C", "r²SCAN+rVV10": "50 and 125 to 400 °C", "optB88-vdW": "125 to 400 °C", "RPBE": "none"}}}